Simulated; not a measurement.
{"formula": "Rb2ErTmSe4", "space_group": "P2/m", "property": "effective masses", "method": {"name": "r²SCAN+rVV10 without spin–orbit coupling or phonons, as the bare bands' conductivity masses, averaged over each edge's carriers at 300 K", "program": "Our DFT code and BoltzTraP2 26.3.1", "known_error": "We have no test with 4f electrons in the core, and in our tests against HSE06 with spin–orbit coupling, r²SCAN's mean masses were 8% off for the electrons of 12 semiconductors and 13% off for the holes of nine, which were mostly too light."}, "notes": ["A carrier's mass is the harmonic mean over directions.", "The distance to the next band is the least at one k-point, among the states within 0.1 eV of the edge.", "Real 4f levels, which are left out, can lie within the gap, and then take the place of a band edge.", "Coordinates of k are in the reciprocal axes of the conventional cell.", "The remaining notes are on the crystal's structure and ground state.", "Er and Tm are calculated as trivalent, with their 4f electrons held in the core, so those moments and levels are left out. Their PAW files are pslibrary's, regenerated with an added f projector that was set by agreement with VASP.", "Tm's empty 4f level may really lie below the conduction band, and narrow the gap.", "The gap in r²SCAN+rVV10 is usually too narrow, unless a real 4f level lies inside it."], "values": {"electron_mass_mₑ": 0.5, "electron_masses_by_direction_mₑ": {"along b": 0.45, "at 2° from a": 0.46, "at 2° from the normal to the ab plane": 0.66}, "electron_density_of_states_mass_mₑ": 1.2, "effective_density_of_conduction_states_at_300_K_per_cm3": 3.5e+19, "conduction_bottom_at": "zone-boundary point k = (0.5, 0.5, −0.5)", "distance_to_the_next_conduction_band_eV": 0.0, "hole_mass_mₑ": 0.69, "hole_masses_by_direction_mₑ": {"along a": 0.49, "along b": 0.49, "normal to the ab plane": 3.6}, "hole_density_of_states_mass_mₑ": 1.4, "effective_density_of_valence_states_at_300_K_per_cm3": 4.2e+19, "valence_top_at": "Γ", "distance_to_the_next_valence_band_eV": 0.0}, "structure": {"cell": {"a": 7.175, "b": 4.144, "c": 8.241, "beta": 106.88}, "sites": [["Rb", "1a", 0, 0, 0], ["Rb", "1e", 0.5, 0.5, 0], ["Er", "1f", 0, 0.5, 0.5], ["Tm", "1g", 0.5, 0, 0.5], ["Se", "2m", 0.2328, 0, 0.6954], ["Se", "2n", 0.2693, 0.5, 0.305]], "relaxed_in": "r²SCAN+rVV10", "starting_structure": "a calculated one from the Alexandria database"}, "ground_state": {"method": "r²SCAN+rVV10", "program": "our DFT code", "energy_above_hull_meV_per_atom": 0, "magnetic_order_without_4f_moments": "none"}, "notes_on_the_results": {"notes": ["The conduction band comes within 0.02 eV of its bottom at Γ too.", "Two bands meet at the conduction bottom, to within 5 meV.", "Two bands meet at the valence top, to within 5 meV."]}, "run_times": {"this_property": ["Our DFT code, r²SCAN+rVV10 single point with band energies (8 atoms, 36 k-points, bands at 64 k-points): 20 s on 4 vCPUs (Intel Xeon).", "Our DFT code, r²SCAN+rVV10 single point with band energies, 5 runs (8 atoms, 36 k-points): from 8 s (bands at 320 k-points) to 12 s (bands at 258 k-points) on 16 vCPUs, summing to 50 s.", "BoltzTraP2, band interpolation and Boltzmann transport (8 atoms, 5 bands, 709 irreducible k-points): 24 s on 4 vCPUs (Intel Xeon).", "Together these used 16 vCPU-minutes."]}}